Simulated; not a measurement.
{"formula": "GeSb2Se4", "space_group": "R-3m", "property": "electronic permittivity and Born charges", "method": {"name": "HSE06 perturbation theory, with the ions held, on the structure from r²SCAN+rVV10", "program": "dft", "known_error": "In our tests of HSE06 on 19 crystals without moments, the electronic permittivity was typically 2% from the measured one, and at worst 35% too low."}, "notes": ["The structure's stability wasn't tested in HSE06.", "The values leave out spin–orbit coupling."], "caution": "Some of these results are doubtful; see the notes after them.", "structure": {"cell": {"a": 4.009, "c": 38.682}, "sites": [["Ge", "3a", 0, 0, 0], ["Sb", "6c", 0, 0, 0.4236], ["Se", "6c", 0, 0, 0.1302], ["Se", "6c", 0, 0, 0.2923]], "relaxed_in": "r²SCAN+rVV10", "starting_structure": "a calculated one from the Open Quantum Materials Database"}, "values": {"electronic_permittivity": null, "refractive_index": null, "principal_refractive_indices": null, "birefringence": null, "reflectance_below_the_gap": null, "electronic_polarisability_Å3_per_formula_unit": null, "electronic_permittivity_tensor": null, "born_charges_e": null}, "ground_state": {"method": "r²SCAN+rVV10", "program": "dft", "energy_above_hull_meV_per_atom": 30, "magnetic_order": "none"}, "notes_on_the_results": {"notes": ["The numbers that follow are only as calculated, and are too unsure to count as results. The response to a field didn't converge with the k-points of our usual mesh, nor with those of a finer one.", "Electronic permittivity ε∞, with the ions held: 25.05 in the plane of a and b and 14.92 along c, with a mean of 21.67. Well below the gap and above the vibrations, the mean gives a refractive index of 4.656, and the birefringence is 1.143, with the lower index for a field along c.", "Born charges in e, as means over directions: Ge +5.50 (principal values +3.25, +6.63 and +6.63), Sb +6.36 (principal values +2.97, +8.05 and +8.05), Se1 −3.94 (principal values −5.31, −5.31 and −1.20), Se2 −5.17 (principal values −6.06, −6.06 and −3.40).", "Where the gap without exact exchange is narrow or closed, as it is here, HSE06's electronic permittivity can be far off.", "The remaining notes are on the crystal's structure and ground state.", "In r²SCAN+rVV10, a gap as narrow as this crystal's is often half the real one, or less."]}, "run_times": {"this_property": ["HSE06 single point (7 atoms, 64 k-points): 15 s on 16 vCPUs (AMD EPYC).", "HSE06 DFPT permittivity and Born charges with their ground state, 2 runs (7 atoms): 12 min (64 k-points) and 80 min (196 k-points) on 32 vCPUs (AMD EPYC).", "Together these used 49 vCPU-hours."]}}